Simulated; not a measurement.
{"formula": "Sc3Cu", "space_group": "Cmcm", "property": "magnetic ground state among collinear orders", "method": {"name": "r²SCAN", "program": "dft", "known_error": "On metals with no moment on V to Ni or in an f shell in our tests, it told rightly whether a magnet has a net moment or is an antiferromagnet in 4 of 7, gave moments to 7 of 18 that have no magnetic order, and made weak magnets' moments several times too large. Its competing phases and elements may have used any of our builds. Put on one zero, their energies agreed within 0.13 meV per atom in nine of ten, but about one magnetic run in fifty ended in another state."}, "notes": ["The moments are spins alone, and a site's is that within a sphere whose radius is about 0.4 of its atom's shortest bond.", "A label such as Sc1 counts that element's sites, in the structure's order.", "The polarisation is averaged over about 0.1 eV."], "caution": "Some of these results are doubtful; see the notes after them.", "structure": {"cell": {"a": 3.345, "b": 11.47, "c": 8.875}, "sites": [["Sc", "4c", 0, 0.0645, 0.25], ["Sc", "8f", 0, 0.3642, 0.0603], ["Cu", "4c", 0, 0.7515, 0.25]], "relaxed_in": "r²SCAN", "starting_structure": "a calculated one from the Alexandria database"}, "values": {"magnetic_order": "ferromagnetic", "kind_of_order_is_decided_in_this_method": false, "net_moment_μB_per_formula_unit": 1.28, "magnetisation_T": 0.17, "site_moments_μB": {"Sc1": 0.25, "Sc2": 0.17}, "spin_polarisation_at_fermi_level_percent": 26, "list_of_orders": [{"order": "parallel spins", "energy_meV_per_magnetic_atom": 0}, {"order": "spins opposed in 2/3 of the Sc2–Sc2 pairs at 3.29 Å, none of the Sc1–Sc1 pairs at 4.68 Å and all at 5.97 Å (0.3 μB on only 1/3 of the Sc)", "energy_meV_per_magnetic_atom": 2.4}, {"order": "another order (0.2 μB on only 1/3 of the Sc)", "energy_meV_per_magnetic_atom": 3.9}]}, "ground_state": {"method": "r²SCAN", "program": "dft", "energy_above_hull_meV_per_atom": 49}, "notes_on_the_results": {"notes": ["By their coarse meshes of k-points, the list's energies can be several meV off.", "Another structure of this formula, one from Alexandria in space group Pnma, lies 29 meV per atom below the crystal.", "The magnetic order is undecided, since the lowest states are too close to rank with confidence. One of them has opposed spins and no net moment, and the values are for another. DFT often gives a metal weak moments that the real one lacks, so this one's may not be real.", "This is the lowest state found from 15 collinear starts. The list's distances and energies, per Sc, are from rougher runs with fewer k-points, on the structure relaxed from parallel spins. With the two compared states relaxed and with the full k-points, the best other state lies 2.0 meV per Sc higher. The list leaves out further states, from +6.9 up."]}}